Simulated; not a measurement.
{"property": "migration barrier of a dopant or an impurity", "host": "LaAlO3", "host_structure": "rhombohedral", "guest": "Sn", "defect": "interstitial Sn", "charge": 0, "unpaired_electrons": 0, "choice_of_charge": "A rough first look in r²SCAN tried the charges +4, +2 and 0. This one was taken as the lowest of those over part of the gap. It needn't be the stable one at a given Fermi level.", "definition": "The highest point of the lowest path that was found on which the guest can travel without end in at least one direction, counted from the defect's lowest form (a form is a relaxed local minimum), at a fixed charge and spin. As for diffusion in equilibrium, the path needn't pass through that form, though a guest that starts there has to get out of it first. The guest may take a host atom's site while that atom stays beside it (within 3.3 Å for the lowest form, unless the path has a lower one, and about 4.7 Å on the way, or 0.3 Å more in the larger cell). It leaves out the energy to form the defect, and any trapping at others.", "method": "Plane-wave PAW DFT in our DFT code, on the host's r²SCAN lattice, with the supercell fixed and all atoms free. Forms were relaxed from many starts and joined by climbing-image elastic bands, in r²SCAN at 420 eV, in 80 sites with one mean-value k-point. The search then went on from its low forms and hops in 270 sites with the Γ point. In all it took 133 relaxations and 107 bands in r²SCAN. r²SCAN's barrier is from single points on the deciding structures, at 520 eV with one mean-value k-point. HSE06's adds to each of those the change from r²SCAN to HSE06 in the 80-site cell, where both relaxed the forms and the bands. HSE06 had no search of its own. The barrier has no spin polarisation. Single points at 420 eV, with the searches' k-points, then tested the lowest form and the highest saddle against r²SCAN's triplet and, if that lay under 2.5 eV above, against a start with opposite spins. Warnings about magnetism can come from those. There is no zero-point, thermal, spin–orbit or added dispersion term.", "known_errors": "Against measured barriers of interstitials, r²SCAN missed 13 in covalent semiconductors, mostly silicon, by 0.11 eV on average (at worst 0.75 too low); 5 of H, Li and He in TiO₂, SnO₂ and In₂O₃ by 0.42 eV on average (at worst 1.15 too low); and 10 loosely measured ones, most in nitrides, by 0.43 eV on average (at worst 1.15 too low). HSE06 did about as well. None was of a halogen or in HfO₂, ZrO₂ or Al₂O₃, and a measured barrier can include trapping or be along a harder direction. The search can miss a lower form or path. A second one, with other random starts and twice the effort, moved 3 of 97 barriers by over 0.1 eV. VASP, on the same structures, came within 0.02 eV of 18 r²SCAN barriers of closed-shell defects in hosts with a gap, on average, and 0.11 at worst.", "doubts": ["Some of these results are doubtful; see the notes after them."], "migration_barrier_eV": {"r2SCAN": 1.9, "HSE06": 1.81}, "r2SCAN_barrier_is_for_travel": "in all three dimensions, to within about 0.05 eV", "directions": {"about": "These are r²SCAN's as relaxed, and those by extent count from form A. Directions and planes are in the conventional cell, and stand for their equivalents, which together may span more dimensions than one path does. All but the lowest had a lighter search, and so are upper bounds.", "r2SCAN_barriers_by_extent_of_travel_eV": {"within the (0 0 1) plane": 1.88, "in all three dimensions": 1.9}}, "path": {"about": "Structures and energies here are r²SCAN's as relaxed, before the final single points, and energies count from form A. A letter stands for all of a form's copies by symmetry, and a hop may be taken either way. Up to five of the lowest forms are listed, with those on the path. Other atoms than those named may lie well off their sites.", "forms": {"A": {"r2SCAN_energy_eV": 0.0, "is": "Sn between the sites. Nearest to the guest are 4 O at 2.22 to 2.23 Å and 2 La at 2.72 Å."}, "B": {"r2SCAN_energy_eV": 1.32, "is": "Sn 0.7 Å from a site of O, with a displaced O atom 2.0 Å from it. Nearest to the guest are 2 O at 1.98 to 2.12 Å and 1 Al at 2.44 Å."}, "C": {"r2SCAN_energy_eV": 1.32, "is": "Sn 0.6 Å from a site of O, with a displaced O atom 2.0 Å from it. Nearest to the guest are 2 O at 1.98 to 2.12 Å and 1 Al at 2.43 Å."}, "D": {"r2SCAN_energy_eV": 1.33, "is": "Sn 0.5 Å from a site of O, with a displaced O atom 2.0 Å from it. Nearest to the guest are 2 O at 1.99 to 2.13 Å and 1 Al at 2.44 Å."}, "E": {"r2SCAN_energy_eV": 1.35, "is": "Sn 0.5 Å from a site of O, with a displaced O atom 2.0 Å from it. Nearest to the guest are 2 O at 1.98 to 2.13 Å and 1 Al at 2.45 Å."}, "F": {"r2SCAN_energy_eV": 1.88, "is": "Sn between the sites. Nearest to the guest are 3 O at 2.15 to 2.16 Å and 1 Al at 2.25 Å."}}, "hops": [{"hop": 1, "between": ["F", "A"], "largest_moves": "Sn by 1.8 Å", "r2SCAN_energies_along_it_eV": [1.88, 1.79, 1.52, 1.41, 1.38, 1.38, 1.37, 0.39, 0.0], "is_the_highest": true}, {"hop": 2, "between": ["F", "A"], "largest_moves": "Sn by 1.8 Å", "r2SCAN_energies_along_it_eV": [1.88, 1.75, 1.46, 1.34, 0.39, 0.05, 0.05, 0.0]}], "a_sequence_of_hops_that_repeats": [1, 2, 2, 1], "at_the_highest_saddle": "Nearest to the guest are 3 O at 2.15 to 2.16 Å and 1 Al at 2.25 Å."}, "r2SCAN_as_relaxed_by_sites_in_the_supercell_eV": {"80": 2.28, "270": 1.88, "80, for the larger cell's form and saddle": 2.48}, "structures": {"about": "The cells are the host's r²SCAN ones. The atoms are those within 4.5 Å of the guest, in Å from it, as r²SCAN relaxed them. The saddle needn't lie beside the lowest form.", "space_group": "R-3c (167)", "conventional_cell_ang": [[5.368, 0.0, 0.0], [-2.684, 4.649, 0.0], [0.0, 0.0, 13.11]], "supercell_ang": [[-8.052, -4.649, 13.11], [-8.052, 4.649, -13.11], [0.0, -9.297, -13.11]], "lowest_form": ["Sn 0.00 0.00 0.00", "O 0.06 1.78 1.33", "O -0.06 -1.78 -1.33", "O 1.64 0.88 -1.24", "O -1.64 -0.88 1.24", "La -1.92 1.12 -1.57", "La 1.92 -1.12 1.57", "Al -1.40 0.81 2.29", "Al 1.40 -0.81 -2.28", "Al 1.39 2.43 -0.01", "Al -1.39 -2.43 0.01", "O -0.10 2.99 -1.12", "O 0.10 -2.99 1.12", "O -0.04 -0.14 3.30", "O 0.05 0.14 -3.30", "O -2.64 1.69 1.08", "O 2.64 -1.69 -1.08", "O -2.78 -1.67 -1.11", "O 2.78 1.67 1.11", "La -1.33 -2.33 3.27", "La 1.33 2.32 -3.27", "La -1.33 3.86 1.08", "La 1.34 -3.86 -1.08", "La -1.34 -2.32 -3.31", "La 1.34 2.32 3.31", "La -4.05 -0.76 1.10", "La 4.05 0.76 -1.10", "O -1.30 2.27 3.42", "O 1.31 3.98 1.00", "O -1.31 -3.98 -1.00", "O 1.31 -2.27 -3.42", "O -2.79 0.12 3.30", "O -2.61 -3.25 1.13", "O 2.62 3.24 -1.13", "O 2.79 -0.12 -3.30", "O 2.71 0.11 3.38", "O -2.71 -0.11 -3.39", "O -4.15 0.73 -1.03", "O 4.16 -0.73 1.03", "O -1.46 2.45 -3.46", "O 1.46 -2.45 3.46", "O -2.85 3.26 -1.17", "O 2.85 -3.26 1.17"], "highest_saddle": ["Sn 0.00 0.00 0.00", "O -1.57 -0.87 -1.19", "O 1.99 -0.63 -0.53", "O -0.38 0.29 2.11", "Al 0.02 -2.12 0.75", "La 0.03 2.55 -0.91", "O -2.48 1.86 -0.66", "O 1.27 -2.21 1.90", "O -1.51 -2.42 1.42", "O 1.28 2.57 1.39", "La -2.75 0.31 1.57", "O 0.32 -3.12 -0.58", "La 0.04 -1.28 -2.94", "La 2.77 0.31 1.59", "O 1.27 1.15 -2.72", "Al -2.73 0.33 -1.83", "Al 0.00 1.94 2.70", "Al 2.79 0.35 -1.80", "O -1.38 2.76 1.66", "O -1.43 1.10 -3.01", "O 2.87 1.92 -0.71", "La -2.75 -2.85 -0.69", "La 0.02 -1.25 3.83", "La 2.79 -2.85 -0.69", "O -3.99 -0.39 -0.54", "O 1.47 1.10 3.66", "O 2.60 -1.22 -2.93", "Al -2.69 3.40 0.45", "Al 2.73 3.40 0.46", "Al 0.02 1.84 -3.98", "O -1.32 1.36 4.06", "O -3.03 -1.16 -3.09", "O 4.37 -0.40 -0.90"]}, "notes_on_the_results": {"doubts": ["r²SCAN's barrier changed by -0.60 eV from the smaller supercell to the larger, so it may not be converged in the cell's size."]}, "warnings_in_any_run_including_those_set_aside": {"cutoff_below_recommended": "The cutoff of 420 eV is below the recommended 500 eV.", "neb_end_point": "The last end point is at least 1.285 eV higher than another geometry on the same side of the energy maximum, so the barrier from this end point is underestimated.", "barrier_in_doubt": "The path is highest at an end point, so it has no barrier, to the accuracy of force_tolerance.", "lost_moment": "An atom or the cell lost its initial magnetic moment."}, "run_times": ["a first look at one charge, with several r²SCAN relaxations side by side, in our DFT code (81 atoms): 252 s on 16 vCPUs (AMD EPYC).", "a stretch of the search, which is many r²SCAN relaxations and elastic bands, in our DFT code, 4 runs (81 to 271 atoms): 3,195 to 7,866 s each on 16 vCPUs (AMD EPYC).", "r²SCAN single point, in our DFT code, 2 runs (81 atoms): 23 to 25 s each on 16 vCPUs (AMD EPYC, Intel Xeon).", "r²SCAN single point, at the higher cutoff and on the finer mesh, in our DFT code, 3 runs (271 atoms): 88 to 106 s each on 16 vCPUs (AMD EPYC).", "relaxations in r²SCAN and then in HSE06, in our DFT code (81 atoms): 80 s on 16 vCPUs (AMD EPYC).", "elastic bands in r²SCAN and then in HSE06, with their ends' relaxations, in our DFT code, 2 runs (81 atoms): 646 to 762 s each on 16 vCPUs (AMD EPYC).", "HSE06 single point, in our DFT code (81 atoms): 61 s on 16 vCPUs (AMD EPYC).", "r²SCAN single points that test a closed shell against spin-polarised states, in our DFT code (271 atoms): 400 s on 16 vCPUs (AMD EPYC).", "r²SCAN and HSE06 single points that test a closed shell against spin-polarised states, in our DFT code, 2 runs (81 atoms): 270 to 273 s each on 16 vCPUs (AMD EPYC)."]}